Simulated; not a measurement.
{"step": "Co(EtCp)2* → Co(EtCp)* + (EtCp)*", "covered_by": "N(CH3)2*, 4 in the cell, or 2.7 a nm²", "abbreviations": {"EtCp": "ethylcyclopentadienyl, C7H9"}, "face": "CoSi₂(111)", "about": "Part of a network of reactions for the thermal atomic layer deposition of CoSi2 on itself. The slab was cut from the crystal at rev-vdW-DF2's lattice (a = 5.349 Å), and is 10.7 Å thick, with its lowest 50% of atoms held and Si outermost. In rev-vdW-DF2 it had the lowest surface energy of 18 endings of 9 low-index faces that aren't polar, each in its smallest cell, at chemical potentials midway between those of the film's equilibria with its two neighbouring solids. In rev-vdW-DF2's tests of this slab with Cl, CO and an adatom, a finer k-mesh than the energies' moved an energy of adsorption by up to 0.02 eV (1.6%), a wider cell (where the site was the same) by 0.01 eV (1.2%), and more held layers by 0.09 eV (7.5%), where the percentages are of those energies' mean size.", "method": "Plane-wave PAW DFT in our DFT code. rev-vdW-DF2 made the structures and vibrations, from starts that learned potentials proposed, and r²SCAN+rVV10, optB88-vdW and RPBE are single points on those structures. optB88-vdW is close kin to rev-vdW-DF2, so their agreement shows little. RPBE has no dispersion, so it binds large fragments too weakly, to the slab and to each other. A star marks what is adsorbed. Energies are electronic, with no zero-point energy unless they say so. PET-MAD ran with D3 dispersion. The slab is Co48Si96, with its lowest 72 atoms held, in a cell of 1.49 nm² by 32.5 Å, with a dipole correction. Its k-mesh is 2×2 shifted for structures and 3×3 shifted for energies, which are extrapolated from a Gaussian smearing of 0.2 eV. Each energy had a search for lower electronic states. rev-vdW-DF2's also tested for a magnet, and the other methods have spin only where it found one. In a bond or a structure the slab's atoms are marked (s) and the layer's (l), and z is from the slab's highest atom under the layer alone. Atoms count as bonded within 1.22 times the sum of their covalent radii plus 0.1 Å, and hollows of different stacking aren't told apart. Wavenumbers are with the slab held still, so by the reduced mass the stretch of a bond to one of its atoms is too low, by up to about half where that atom is much the lighter. The layer is held still too, so the stretch of a heavy atom's bond to one of its light atoms can be several times too low. The layer's copies are spectators, and whatever the equation names is added to them. Every structure has that same count, which stay whole on the slab but are arranged anew, and its energy is taken against the layer alone, as its own search arranged it, which needn't be the lowest way. What is added can squeeze the spectators into the rest of a small cell, which can cost more than on a wide face at this coverage. Only a metal atom that is added, bare or in a complex, may bond to spectators, and not if one of its ligands is their like. Any other bond to one counts as another species, and so as another step. Whether such a layer would form, or last at a process's temperature, isn't tested here. Each reactant and product is at its lowest found, in a cell of its own with the whole layer. But Co(EtCp)2* was sought by landing the free molecule, so a lower form may lie behind a barrier. A path may pass through such a form, and the values still count from the given one.", "the_layer_alone_in_rev-vdW-DF2": {"copies_by_their_bonds": {"N to 1 Co and 1 Si": 4}}, "search": "The learned potential PET-MAD began 32 scans, tried tops in 96 further arrangements of the spectators, and refined the lowest. DFT tried 3 of its lowest paths, and a lower one may exist. Moves between sites, of the spectators too, are taken to be faster than the step.", "known_errors": ["Against 15 barriers of small molecules on Ru, Rh, Ir and NiAl, derived from measurements (three are those of functionals that match molecular beams, one of them RPBE), the mean absolute error was 0.41 eV (46% of the mean size) in rev-vdW-DF2, 0.50 (55%) in r²SCAN+rVV10, 0.35 (39%) in optB88-vdW and 0.16 (18%) in RPBE. On average rev-vdW-DF2 put the 7 from the gas 0.56 eV (77%) too low, the 5 splittings on the surface 0.29 eV (31%) too low and the 3 recombinations 0.28 eV (22%) too high. In rev-vdW-DF2, 29 differences between them of over 0.2 eV (0.87 on average) were 58% off, and 86% had the right sign. So rev-vdW-DF2 missed our pass mark (0.2 eV and 25%, with differences under 50% off and 85% right in sign). RPBE met it. Trends between faces are barely tested. No measured case had a halogen, a precursor or a large ligand, or was on Mo or a silicide.", "In all 26 whole reactions that were checked against tabulated enthalpies (of metal halides, carbonyls and RuO₄), all four methods put the way from the gaseous precursor to the film too far uphill, by a mean 1.6 to 1.9 eV a molecule (47% to 57% of the mean size). Their spread doesn't show this error, and how it's shared among the steps is unknown.", "That check is of clean faces. Among spectators only two values were checked, water's binding among O on Ru and CO's barrier to burning among O on Rh (with 0.44 of a layer, against the measured 0.5), and the mean absolute error was 0.18 eV (20% of the mean size) in rev-vdW-DF2, 0.33 (37%) in r²SCAN+rVV10, 0.18 (21%) in optB88-vdW and 0.27 (30%) in RPBE. These are too few for a pass.", "A lower arrangement may exist. A fragment that is no step's reactant has seldom had such a start.", "Of 161 random states and tops on covered faces, a search twice as long from another seed found one lower by over 0.1 eV for 29 (18%), by 1.12 eV at most, and only a higher one for 25. It found one for 1 of the 2 that had none.", "In 14 random cases with no spin in the narrower cells, VASP's r²SCAN+rVV10 gave the saddles' heights over their two ends within 0.008 eV of this program's on average (1.0% of their mean size), and 0.04 eV at worst."], "outcome": "The top is a saddle that was converged on DFT's forces, with a negative curvature along its mode. DFT relaxations from its two sides gave the structures before and after it. Those could stop at 0.05 eV/Å, so either may be a shelf and no true minimum.", "top_above_the_reactants_eV": {"covered": {"rev-vdW-DF2": 2.51, "r²SCAN+rVV10": 2.44, "optB88-vdW": 2.42, "RPBE": 2.94, "range": "0.52 eV, 20% of their mean size (0.09 eV without RPBE)"}, "clean": {"rev-vdW-DF2": 2.12, "r²SCAN+rVV10": 2.06, "optB88-vdW": 2.04, "RPBE": 2.23}}, "top_above_the_free_molecule_eV": {"covered": {"rev-vdW-DF2": 1.13, "r²SCAN+rVV10": 0.98, "optB88-vdW": 0.77, "RPBE": 3.53, "range": "2.76 eV, 172% of their mean size (0.36 eV without RPBE)", "signs": "agree"}, "clean": {"rev-vdW-DF2": 0.28, "r²SCAN+rVV10": 0.1, "optB88-vdW": 0.09, "RPBE": 1.66}}, "rise_of_the_top_from_the_clean_face_eV": {"rev-vdW-DF2": 0.85, "r²SCAN+rVV10": 0.88, "optB88-vdW": 0.68, "RPBE": 1.87, "range": "1.19 eV, 111% of their mean size (0.20 eV without RPBE)", "signs": "agree"}, "rates": {"about": "By transition-state theory, at kT/h over the highest in free energy of the top and the two sides, with no tunnelling, diffusion or count of equivalent paths. Where two fragments meet, a constant is per site, and is to be multiplied by both coverages. The adsorbate's atoms vibrate harmonically on a rigid slab, with imaginary modes and those under 50 cm⁻¹ raised to that, which understates the entropy of what is loosely bound. They leave out the layer's own vibrations and the entropy of its arrangements. The products apart have no energy here, so no rise to them is counted.", "°C": [200, 300, 400], "forward": {"rev-vdW-DF2_zero_point_change_to_the_top_eV": -0.06, "rev-vdW-DF2_prefactor_over_the_top_at_300_°C_per_s": "8.3e+11", "log10_rate_constant_per_s": {"rev-vdW-DF2": [-14.3, -9.7, -6.5], "r²SCAN+rVV10": [-13.5, -9.1, -5.9], "optB88-vdW": [-13.3, -8.9, -5.8], "RPBE": [-18.9, -13.5, -9.7], "range": [5.6, 4.6, 3.9], "range_without_RPBE": [1.0, 0.8, 0.7]}}, "from_the_gas": {"about": "Of an ideal gas that is trapped at every collision, and then either leaves or takes this step, on 15 sites a nm². It assumes a free way to where the path begins, which may be a ready hole in the layer, so the real chance may be orders of magnitude lower.", "collisions_per_site_and_s_at_10_Pa": [5200.0, 4700.0, 4300.0], "log10_chance_per_collision_if_the_way_in_is_free": {"rev-vdW-DF2": [-19.4, -17.2, -15.6], "r²SCAN+rVV10": [-17.8, -15.9, -14.5], "optB88-vdW": [-15.6, -14.0, -12.9], "RPBE": [-45.0, -38.3, -33.6], "range": [29.4, 24.3, 20.7], "range_without_RPBE": [3.8, 3.2, 2.7]}}}, "in_rev-vdW-DF2": {"apart": {"Co(EtCp)2*": "it lies clear of the slab"}, "along_the_path": {"before": {"eV_against_the_top_on_the_structures_mesh": -2.14, "parting_Co1–C32_Å": 2.02, "bonded": "C to 1 Si"}, "top": {"eV_against_the_top_on_the_structures_mesh": 0.0, "parting_Co1–C32_Å": 2.42, "bonded": "C to 1 Si"}, "after": {"eV_against_the_top_on_the_structures_mesh": -1.99, "parting_Co1–C32_Å": 5.16, "bonded": "Co to 2 Co and 2 Si; C to 1 Si (×3)"}}, "at_the_top": {"bonds_to_the_slab_Å": {"C30–Si(s)": [2.0]}, "own_bonds_Å": {"C2–C6": 1.53, "Co1–C9": 2.18, "C6–C9": 1.5, "Co1–C10": 2.16, "C9–C10": 1.42, "Co1–C12": 2.09, "C10–C12": 1.42, "Co1–C14": 2.08, "C12–C14": 1.43, "Co1–C16": 2.09, "C9–C16": 1.45, "C14–C16": 1.42, "C18–C22": 1.53, "C22–C25": 1.5, "C25–C26": 1.43, "C26–C28": 1.37, "Co1–C30": 2.27, "C28–C30": 1.47, "Co1–H31": 1.77, "C30–H31": 1.16, "C25–C32": 1.39, "C30–C32": 1.49}, "bader_charge_e": -0.49, "bader_charges_e": {"Co1": 0.55, "C2": 0.03, "C6": 0.07, "C9": -0.09, "C10": -0.11, "C12": -0.1, "C14": -0.11, "C16": -0.14, "C18": 0.03, "C22": 0.06, "C25": -0.02, "C26": -0.05, "C28": -0.05, "C30": -0.56, "C32": -0.12}, "work_function_eV": {"the_layer_alone": 3.52, "with_it": 3.63}, "moment_of_the_cell_μB": 1.34, "wavenumbers_cm-1": "67i 42 58 78 86 93 97 100 118 134 136 146 180 187 199 201 231 241 282 320 335 340 361 394 419 556 581 594 607 615 648 679 742 762 764 766 778 785 813 823 828 863 875 883 894 940 960 984 1015 1031 1033 1036 1042 1048 1050 1056 1091 1176 1201 1205 1219 1247 1247 1293 1301 1323 1333 1349 1357 1359 1364 1388 1413 1431 1439 1443 1444 1450 1453 1460 1514 2332 2900 2939 2940 2942 2952 2978 3001 3005 3009 3013 3075 3084 3121 3129 3143 3146 3157", "to_the_nearest_spectators_Å": ["H23–H(l) 1.92", "H17–H(l) 1.96", "H7–H(l) 2.09"], "structure_Å": "Co1 0.00 0.00 2.93; C2 1.77 -3.50 5.33; H3 0.80 -3.98 5.13; H4 2.54 -4.28 5.29; H5 1.74 -3.10 6.35; C6 2.06 -2.39 4.31; H7 3.04 -1.95 4.55; H8 2.17 -2.83 3.30; C9 1.04 -1.29 4.35; C10 1.31 0.07 4.65; H11 2.30 0.52 4.70; C12 0.08 0.75 4.88; H13 -0.02 1.81 5.09; C14 -0.99 -0.19 4.75; H15 -2.05 0.01 4.87; C16 -0.41 -1.44 4.38; H17 -0.95 -2.37 4.27; C18 -3.14 2.90 4.91; H19 -3.52 2.04 4.34; H20 -2.51 2.51 5.72; H21 -4.01 3.40 5.37; C22 -2.36 3.86 4.02; H23 -3.03 4.35 3.29; H24 -1.97 4.69 4.64; C25 -1.20 3.24 3.29; C26 0.10 3.85 3.25; H27 0.36 4.77 3.76; C28 0.94 3.10 2.46; H29 1.98 3.31 2.23; C30 0.17 2.00 1.88; H31 0.76 1.02 1.70; C32 -1.17 2.08 2.52; H33 -2.04 1.52 2.18; Si(s) -0.14 2.25 -0.08; H(l) -4.68 3.52 2.76; H(l) -0.05 -3.15 2.72; H(l) 3.44 -0.73 2.91"}}, "notes": ["On the clean face, the saddle's mode hardly changes the reacting Co–C distance, so it's mainly another motion, such as a turn, a slide or an approach to the slab.", "In RPBE the reactant lies above the free molecule at this structure, so barriers and rates from that state mean little there."], "doubts": ["Some of these results are doubtful; see the notes after them."], "notes_on_the_results": {"doubts": ["Co(EtCp)2* on the clean face has no bond to the surface, but a Bader charge of +0.62 e in rev-vdW-DF2. The energy of such a transfer of charge depends on the cell's area, and these functionals tend to overstate it."]}, "run_times": ["a search for a fragment's layers with the learned potential PET-MAD (234 atoms): 5,157 s on 16 vCPUs (AMD EPYC).", "anneals by molecular dynamics, and relaxations with a learned potential, and not DFT (180 atoms): 103 s on one shared H100.", "relaxations with a learned potential, and not DFT (180 atoms): 1 s on one shared H100.", "rev-vdW-DF2 relaxation of a slab in our DFT code, 4 runs (180 atoms): 101 to 228 s each on 16 vCPUs (AMD EPYC, Intel Xeon).", "rev-vdW-DF2 single point on a slab in our DFT code, with a search for lower electronic states, 3 runs (180 atoms): 67 to 1,001 s each on 16 vCPUs (AMD EPYC).", "a search for a fragment's poses with the learned potential PET-MAD (177 atoms): 1,733 s on 16 vCPUs (AMD EPYC).", "a search for a step's saddles with the learned potential PET-MAD, 2 runs (177 to 213 atoms): 5,337 to 12,100 s each on 16 vCPUs (AMD EPYC, Intel Xeon).", "a search for a fragment's poses among spectators with the learned potential PET-MAD (213 atoms): 947 s on 16 vCPUs (AMD EPYC).", "rev-vdW-DF2 search for a saddle and its ends in our DFT code, with the learned potential PET-MAD choosing the steps (213 atoms): 24,277 s on 16 vCPUs (Intel Xeon).", "r²SCAN+rVV10 single point on a slab in our DFT code, with a search for lower electronic states (180 atoms): 1,462 s on 16 vCPUs (Intel Xeon).", "optB88-vdW single point on a slab in our DFT code, with a search for lower electronic states (180 atoms): 148 s on 16 vCPUs (Intel Xeon).", "RPBE single point on a slab in our DFT code, with a search for lower electronic states (180 atoms): 136 s on 16 vCPUs (Intel Xeon).", "rev-vdW-DF2 single point on a slab in our DFT code, with a search for lower electronic states (213 atoms): 436 s on 32 vCPUs (AMD EPYC).", "r²SCAN+rVV10 single point on a slab in our DFT code, with a search for lower electronic states (213 atoms): 777 s on 32 vCPUs (AMD EPYC).", "optB88-vdW single point on a slab in our DFT code, with a search for lower electronic states (213 atoms): 552 s on 32 vCPUs (Intel Xeon).", "RPBE single point on a slab in our DFT code, with a search for lower electronic states (213 atoms): 283 s on 32 vCPUs (AMD EPYC).", "rev-vdW-DF2 force constants of an adsorbate by finite differences in our DFT code, 6 runs (213 atoms): 2,719 to 6,851 s each on 16 vCPUs (Intel Xeon)."]}